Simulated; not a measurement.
{"formula": "CrP2O7", "space_group": "P2_1", "property": "effective masses", "method": {"name": "r²SCAN+U without spin–orbit coupling or phonons, as the bare bands' conductivity masses, averaged over each edge's carriers at 300 K", "program": "The DFT code and BoltzTraP2 26.3.1"}, "notes": ["A carrier's mass is the harmonic mean over directions.", "The distance to the next band is the least at one k-point, among the states within 0.1 eV of the edge.", "A density-of-states mass is that of one band with both spins which would hold as many carriers.", "The moments are held in their order, which a real crystal may have lost at 300 K. Another order, even of nearly the same energy, can halve or double a heavy mass.", "These masses can depend strongly on the U, and with the same U two codes differed by a quarter in one of our tests. Real carriers in such a crystal may hop as small polarons, which are left out.", "Coordinates of k are in the reciprocal axes of the conventional cell.", "The remaining notes are on the crystal's structure and ground state.", "r²SCAN+U can choose the wrong magnetic order, or give one to a crystal that really has none."], "caution": "Some of these results are doubtful; see the notes after them.", "values": {"electron_mass_mₑ": 4.7, "electron_masses_by_direction_mₑ": {"at 8° from a": 1.9, "along b": 10, "at 8° from the normal to the ab plane": 32}, "electron_density_of_states_mass_mₑ": 4.8, "effective_density_of_conduction_states_at_300_K_per_cm3": 2.6e+20, "conduction_bottom_at": "Γ", "distance_to_the_next_conduction_band_of_its_spin_eV": 0.0, "distance_to_the_conduction_bottom_of_the_other_spin_eV": 1.92, "hole_mass_mₑ": 5.9, "hole_masses_by_direction_mₑ": {"along b": 4.5, "at 4° from c": 5.9, "at 4° from the normal to the bc plane": 8.6}, "hole_density_of_states_mass_mₑ": 8.4, "effective_density_of_valence_states_at_300_K_per_cm3": 6.1e+20, "valence_top_at": "near k = (0.31, 0.25, −0.28)", "distance_to_the_next_valence_band_of_its_spin_eV": 0.0, "distance_to_the_valence_top_of_the_other_spin_eV": 0.41}, "structure": {"cell": {"a": 4.726, "b": 7.891, "c": 6.898, "beta": 106.08}, "sites": [["Cr", "2a", 0.2224, 0, 0.229], ["P", "2a", 0.2313, 0.7371, 0.6081], ["P", "2a", 0.3862, 0.315, 0.0031], ["O", "2a", 0.0324, 0.1834, 0.3219], ["O", "2a", 0.1379, 0.8399, 0.4188], ["O", "2a", 0.1406, 0.4448, 0.9545], ["O", "2a", 0.2828, 0.1351, 0.0114], ["O", "2a", 0.4186, 0.8237, 0.1406], ["O", "2a", 0.4211, 0.8639, 0.7756], ["O", "2a", 0.4262, 0.5833, 0.5955]], "relaxed_in": "r²SCAN+U (U = 1 eV on Cr)", "starting_structure": "a calculated one from the Materials Project"}, "ground_state": {"method": "r²SCAN+U", "program": "dft", "energy_above_hull_meV_per_atom": 24, "magnetic_order": "ferromagnetic"}, "notes_on_the_results": {"notes": ["HSE06 puts the valence top at Γ, so the holes' masses may differ from these.", "The gap of these bands, 0.62 eV, is well under HSE06's, 2.09, but HSE06 can overstate the gaps of such compounds, so either may be the nearer.", "The remaining notes are on the crystal's structure and ground state.", "In our tests on oxides of tetravalent or pentavalent Cr, so narrow a gap in r²SCAN with a U was typically a quarter of HSE06's. So it may be several times too narrow, though the only one that we could set against measurement was too wide."], "on_the_method": {"known_error": "We have no test on magnets or on bands as narrow as its electrons' and holes', whose masses depend strongly on the functional and the U, and whose real carriers often hop as small polarons."}}, "run_times": {"this_property": ["r²SCAN+U single point with band energies, 7 runs (20 atoms, 160 k-points, spin-polarised): from 24 s (bands at 2 k-points) to 76 s (bands at 320 k-points) on 16 vCPUs (AMD EPYC), summing to 6.5 min.", "BoltzTraP2, band interpolation and Boltzmann transport (20 atoms, 9 bands, 633 irreducible k-points): 26 s on 4 vCPUs (AMD EPYC).", "Together these used 1.8 vCPU-hours."]}}